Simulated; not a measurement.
{"formula": "DyMnGa", "space_group": "P-62m", "property": "relaxed structure and formation energy", "method": {"name": "r²SCAN", "program": "our DFT code", "known_error": "On magnetic metals in our tests, it missed measured formation enthalpies by 0.08 eV per atom and volumes by 2% on average. Its competing phases and elements may have used one too. Put on one zero, their energies agreed within 0.13 meV per atom in nine of ten, but about one magnetic run in fifty ended in another state."}, "notes": ["A learned potential took the relaxation's first steps, and DFT finished it. No distortion of lower symmetry was looked for, except any that an order of spins or orbitals brings, so the crystal may be unstable against one.", "The hull is built from a list of measured and predicted phases of these elements, in the same method. Most of those were relaxed by a learned potential and then loosely by DFT, which in a few left the potential's cell as it was.", "The states at the Fermi level are averaged over about 0.1 eV.", "A label such as Ga1 counts that element's sites, in the structure's order.", "The relaxed crystal is itself among the listed phases, one from the Materials Project.", "Dy is calculated as trivalent, with its 4f electrons held in the core, so their moment and levels are left out. Its PAW file is pslibrary's, regenerated with an added f projector that was set by agreement with VASP.", "Holding 4f in the core leaves false steps in formation energy from one lanthanide to the next. The energy above the hull mostly cancels these steps. A frozen 4f shell overstates the lanthanides' contraction. In our r²SCAN tests against measured cells, insulators' volumes were typically 2% too large with Pr or Nd and 1 to 2% too small with Dy to Tm, against 0.5% too large with Y, La or Lu.", "r²SCAN can give a metal moments that are too large, or that the real one lacks, and can choose the wrong order.", "r²SCAN's large moments on Mn made several metals' volumes over 5% too large in our tests."], "caution": "Some of these results are doubtful; see the notes after them.", "values": {"formation_energy_eV_per_atom": -0.522, "energy_above_hull_meV_per_atom": 0, "band_gap_eV": 0.0, "states_at_fermi_level_per_eV_per_atom": 0.42, "unenhanced_sommerfeld_coefficient_mJ_per_K2_per_mol_of_atoms": 0.99, "density_g_per_cm3": 7.81, "volume_Å3_per_atom": 20.35, "magnetic_order_without_4f_moments": "antiferromagnetic", "kind_of_order_is_decided_in_this_method": false, "net_moment_without_4f_moments_μB_per_formula_unit": 0.0, "dimensions_of_bonding": 3, "is_polar": false, "nearest_neighbours_Å": {"Mn–Ga": 2.69, "Dy–Ga": 2.98}, "neighbours": {"Dy": "5 Ga (1 at 2.98 and 4 at 3.00 Å), 6 Mn (2 at 3.23 and 4 at 3.35 Å) and 4 Dy at 3.64 Å", "Mn": "4 Ga (2 at 2.69 and 2 at 2.77 Å), 2 Mn at 2.84 Å and 6 Dy (2 at 3.23 and 4 at 3.35 Å)", "Ga1": "6 Mn at 2.69 Å and 3 Dy at 2.98 Å", "Ga2": "3 Mn at 2.77 Å and 6 Dy at 3.00 Å"}, "lowest_mixture_of_other_formulas": [{"formula": "DyGa", "space_group": "Cmcm", "share_of_atoms": 0.667, "formation_energy_eV_per_atom": -0.751, "structure_is_from": "the Materials Project"}, {"formula": "Mn", "share_of_atoms": 0.333}], "energy_above_that_mixture_meV_per_atom": -22}, "structure": {"cell": {"a": 7.037, "c": 4.272}, "sites": [["Dy", "3f", 0.4234, 0, 0], ["Mn", "3g", 0.7669, 0, 0.5], ["Ga", "1a", 0, 0, 0], ["Ga", "2d", "1/3", "2/3", 0.5]], "relaxed_in": "r²SCAN", "before_relaxation": {"source": "a calculated one from the Materials Project", "space_group": "P-62m", "cell": {"a": 7.118, "c": 4.124}, "sites": [["Dy", "3f", 0.4133, 0, 0], ["Mn", "3g", 0.7616, 0, 0.5], ["Ga", "1a", 0, 0, 0], ["Ga", "2d", "1/3", "2/3", 0.5]]}}, "notes_on_the_results": {"notes": ["The formation energy is relative to hcp Dy (taken without spin, though weak 5d moments would lower it by about 20 meV per atom), antiferromagnetic δ-Mn (lower in r²SCAN than its usual form) and α-Ga.", "Another structure of this formula, one built by analogy with a form of DyNiGa, in space group Pnma, lies 10 meV per atom above the crystal.", "The magnetic order is undecided, since the lowest states are too close to rank with confidence.", "A non-collinear magnetic order, of which none was calculated, is likely to be lower.", "In its magnetic order, a distortion shifts atoms by up to 0.03 Å, which is averaged out in the structure that is given."]}, "run_times": {"relaxation_and_ground_state": ["The learned potential PET-OMat, first guess at the structure, which DFT may not use (9 atoms): 13 s on 4 vCPUs (AMD EPYC).", "Our DFT code, r²SCAN single point, 8 runs (spin-polarised): from 19 s (9 atoms, 225 k-points, light settings) to 62 s (9 atoms, 588 k-points) on 4 vCPUs (AMD EPYC), summing to 4.8 min.", "Our DFT code, r²SCAN single point, 9 runs (spin-polarised): from 25 s (18 atoms, 5×5×5 k-mesh, light settings) to 53 s (18 atoms, 288 k-points) on 16 vCPUs (AMD EPYC), summing to 5.5 min.", "Our DFT code, r²SCAN relaxation, 4 runs (spin-polarised): from 21 s (9 atoms, 243 k-points, 6 steps) to 87 s (18 atoms, 112 k-points, 7 steps) on 16 vCPUs (AMD EPYC), summing to 3.2 min.", "Our DFT code, r²SCAN single point with band energies (18 atoms, 288 k-points, bands at 182 k-points, spin-polarised): 2.5 min on 16 vCPUs (AMD EPYC).", "Together these used 3.3 vCPU-hours."]}}